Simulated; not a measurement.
{"formula": "RbKTcF6", "space_group": "P-31c", "property": "Bader charges", "method": {"name": "r²SCAN, with Bader's analysis of the density", "program": "our DFT code", "known_error": "In our tests on over 100 crystals, our DFT code's and VASP's mean charges of an element differed by 0.01 e in the median, and by about 0.3 e at most, in perchlorates, where our DFT code's match a calculation with all the electrons."}, "notes": ["A Bader charge is not an oxidation state: in a salt it's usually smaller, and in an alloy it also counts how the atoms share the space.", "Our own script averages the atoms' charges, and gives any maximum of the density on a bond between two like atoms of a non-metal or metalloid to those atoms.", "The remaining notes are on the crystal's structure and ground state.", "r²SCAN can choose the wrong magnetic order, or give one to a crystal that really has none."], "caution": "The crystal's structure or ground state is in some doubt; see the notes after the results.", "values": {"mean_charges_e": {"Rb": 0.93, "K": 0.92, "Tc": 2.4, "F": -0.71}, "mean_basin_volumes_Å3": {"Rb": 26.4, "K": 20.8, "Tc": 10.5, "F": 16.2}}, "structure": {"cell": {"a": 6.587, "c": 8.455}, "sites": [["Rb", "2c", "1/3", "2/3", 0.25], ["K", "2b", 0, 0, 0], ["Tc", "2d", "2/3", "1/3", 0.25], ["F", "12i", 0.0951, 0.4164, 0.6209]], "relaxed_in": "r²SCAN", "starting_structure": "a calculated one from the Alexandria database"}, "ground_state": {"method": "r²SCAN", "program": "our DFT code", "energy_above_hull_meV_per_atom": 45, "magnetic_order": "ferromagnetic", "kind_of_order_is_decided_in_this_method": false}, "notes_on_the_results": {"notes": ["The basins leave out 2% of the cell, where the density is under 0.001 electrons per bohr³.", "The remaining notes are on the crystal's structure and ground state.", "The magnetic order is undecided, since the lowest states are too close to rank with confidence.", "The gap depends on the order: in r²SCAN and on the same k-points, another state, with opposed spins and no net moment, has a gap that is 0.07 eV wider.", "Without a U, the gap in r²SCAN of a compound with moments on an open d shell can be several times too narrow."]}, "run_times": {"this_property": ["Our DFT code, r²SCAN single point with Bader charges (18 atoms, 150 k-points, spin-polarised): 18 s on 16 vCPUs (Intel Xeon)."]}}